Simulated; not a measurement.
{"formula": "Ba2GaZrTe5", "space_group": "Cmc2_1", "property": "Bader charges", "method": {"name": "r²SCAN+rVV10, with Bader's analysis of the density", "program": "our DFT code", "known_error": "In our tests on over 100 crystals, our DFT code's and VASP's mean charges of an element differed by 0.01 e in the median, and by about 0.3 e at most, in perchlorates, where our DFT code's match a calculation with all the electrons."}, "notes": ["Sites are numbered by element in the order of the structure's list, and are given only where an element's atoms differ by 0.05 e or more.", "A Bader charge is not an oxidation state: in a salt it's usually smaller, and in an alloy it also counts how the atoms share the space.", "Our own script averages the atoms' charges, and gives any maximum of the density on a bond between two like atoms of a non-metal or metalloid to those atoms.", "Electrons between the atoms, as in an electride, count as an atom's unless the density has a maximum there.", "The values leave out spin–orbit coupling."], "caution": "The crystal's structure or ground state is in some doubt; see the notes after the results.", "structure": {"cell": {"a": 4.521, "b": 19.757, "c": 13.776}, "sites": [["Ba", "4a", 0, 0.121, 0], ["Ba", "4a", 0, 0.1298, 0.3777], ["Ga", "4a", 0, 0.4409, 0.2565], ["Zr", "4a", 0, 0.2065, 0.6725], ["Te", "4a", 0, 0.0512, 0.653], ["Te", "4a", 0, 0.2947, 0.0343], ["Te", "4a", 0, 0.3087, 0.3186], ["Te", "4a", 0, 0.35, 0.6868], ["Te", "4a", 0, 0.4983, 0.9232]], "relaxed_in": "r²SCAN+rVV10", "starting_structure": "a calculated one from the Alexandria database"}, "values": {"mean_charges_e": {"Ba": 1.4, "Ga": 0.6, "Zr": 1.71, "Te": -1.02}, "charges_of_unlike_sites_e": {"Te1": -0.7, "Te2": -1.17, "Te3": -1.08, "Te4": -1.19, "Te5": -0.96}, "mean_basin_volumes_Å3": {"Ba": 28.1, "Ga": 18.3, "Zr": 16.9, "Te": 43.2}}, "ground_state": {"method": "r²SCAN+rVV10", "program": "our DFT code", "energy_above_hull_meV_per_atom": 62, "magnetic_order": "antiferromagnetic", "kind_of_order_is_decided_in_this_method": false}, "notes_on_the_results": {"notes": ["The remaining notes are on the crystal's structure and ground state.", "The magnetic order is undecided, since the lowest states are too close to rank with confidence. DFT often gives a metal weak moments that the real one lacks, so this one's may not be real."]}, "run_times": {"this_property": ["Our DFT code, r²SCAN+rVV10 single point with Bader charges (36 atoms, 80 k-points, spin-polarised): 13 min on 16 vCPUs (AMD EPYC)."]}}